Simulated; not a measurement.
{"material": "amorphous SiO₂/largely crystalline HfO₂ with an oxide layer of 75% Gd and 25% Mg", "family": "dipole layers between amorphous silica and largely crystalline hafnia", "design": {"dopant": "Gd", "codopant": "Mg", "share": 25}, "added_cations_1e14_per_cm2": {"Gd": 5.44, "Mg": 1.81}, "method": "Learned potentials made this structure. NEP89 quenched the two films, and PET-MAD relaxed them, and then, with every mass set to 25 u, melted the middle of the stack at 5000 K, held it at 3200 K for 4.5 ps, cooled it to 1400 K in 9 ps and then to 100 K, and relaxed it. r²SCAN in VASP at 420 eV (PAW, Γ point, dipole correction) then relaxed it for up to 12 steps, towards 0.12 eV/Å. Atoms tagged 0 stayed where the potentials put them, and those tagged 2 moved as one body. A threshold shift is the vacuum step of a blank, which is the same stack with a layer of HfO₂, less this stack's. The learned potential is poor for open 4f shells, so it melted Y in place of Gd, and only the DFT relaxation tells the two apart. There Gd is trivalent, with its 4f electrons held in the core, so their levels are left out of the gap. Our DFT code has no PAW file of Eu, Gd or Yb with 4f in the core, so VASP calculated these cells. The undoped ones are our DFT code's.", "check_against_measurements": "This method missed its check: for six elements, differences between mean shifts were 0.32 V off, where 0.25 was allowed and predicting no change gives 0.44. That supports a large change's direction, and not its size. The other quantities are unchecked. Measured with Gd alone, in other stacks: about −0.35 V from a cap of unknown dose, though +0.11 V without the gate's silicon overlayer (Caraveo-Frescas et al., Applied Physics Letters, 2012).", "limits": "There is no silicon channel, gate metal or fixed charge, and the layer was put at the interface by hand. The potentials have no explicit long-range electrostatics. PET-MAD's energies favour large dipoles more than r²SCAN's do, so it probably exaggerates differences between layers. The slab's free faces can set its gap. The melt's height is fixed by an assumed volume for each oxide, which the added thickness mostly repeats.", "note": "This is one small glass. Its step scatters from glass to glass by 0.6 to 1.2 V, depending on the layer, so only the mean of many is a prediction. A state's shares are of its weight inside VASP's PAW spheres, and another division would give other shares.", "zero_of_the_shifts": "The blank only adds HfO₂ to HfO₂, which should shift nothing, yet its vacuum step lies 0.26 ± 0.05 V from that of the stack with no layer, for an unknown cause. So the zero of these shifts is unsure by about that much, and those from the blank were mostly more negative than the measured ones.", "threshold_shift_of_all_cells_V": {"mean": -0.456, "standard_error": 0.075, "cells": 126, "mean_from_the_stack_with_no_layer": -0.186}, "r2SCAN": {"vacuum_step_hafnia_less_silica_eV": -1.266, "slab_gap_eV": 3.951, "highest_filled_state_shares": {"O": 0.95, "Si": 0.0, "Hf": 0.03, "Gd": 0.02, "Mg": 0.0}, "lowest_empty_state_shares": {"O": 0.14, "Si": 0.0, "Hf": 0.86, "Gd": 0.0, "Mg": 0.0}, "threshold_shift_V": -0.424, "largest_force_left_eV_per_angstrom": 0.094, "dopants": {"Gd": {"effective_coordination_number": 5.09, "oxygen_bond_angstrom": 2.262, "share_of_its_oxygens_on_Si": 0.42, "share_of_its_oxygens_on_Hf": 0.65}, "Mg": {"effective_coordination_number": 4.08, "oxygen_bond_angstrom": 2.036, "share_of_its_oxygens_on_Si": 0.11, "share_of_its_oxygens_on_Hf": 0.89}}, "Si_O_Si_bridges": 42, "oxygens_on_one_Si": 11, "O_O_bonds": 0}, "structure_from_the_learned_potentials": {"cell_angstrom": [10.5, 10.5, 29.0], "elements": "O O O O O O O O O Si O O Si Si O Si Si Si O O O O O O O Si O O O O O Si O O O O O O O O O O Si Si Si O Si O O O Si O O O Si Si O O Si Si Si O Si O Si Si O O Si O Si Si O Hf O O O O O O O Hf Hf O O O Hf Hf O Hf O O O Hf Hf O Hf O O O Hf O O O O O O Hf O O O O Hf O O Hf O Hf Hf O O O O Hf O Hf O O O O O Hf O Hf Hf O Hf Hf O Hf O Hf O O O O O O O Gd Gd Gd O O O O Gd Gd Mg O O Gd Mg", "tags": "1001000100101011101011011101100011011110001100100000001011101111101100002221211212211121211222111111121212112122211111221221121112222212212221221111111111111111111", "positions_angstrom": [[4.044, 2.888, 9.325], [7.977, 2.748, 6.892], [0.426, 9.484, 7.475], [1.91, 6.157, 9.968], [2.584, 2.646, 5.765], [4.185, 0.449, 6.226], [9.515, 9.741, 5.288], [5.147, 4.655, 11.008], [2.039, 4.202, 7.791], [7.746, 1.691, 8.088], [0.678, 10.201, 12.29], [6.371, 1.012, 7.631], [3.044, 1.474, 9.35], [0.568, 9.525, 5.848], [9.252, 2.209, 11.879], [5.028, 4.386, 9.423], [2.474, 7.527, 10.701], [9.56, 9.828, 8.262], [6.206, 9.327, 10.363], [1.297, 8.131, 5.351], [8.427, 6.19, 10.184], [4.035, 0.281, 9.843], [8.597, 4.931, 5.651], [2.146, 7.49, 15.048], [7.601, 2.033, 9.687], [1.239, 2.972, 14.986], [0.085, 3.268, 6.263], [8.47, 2.046, 14.542], [7.716, 8.089, 12.052], [8.351, 9.051, 7.507], [9.152, 0.88, 8.092], [5.559, 10.349, 6.884], [1.994, 4.344, 14.528], [9.945, 4.047, 13.818], [2.138, 6.81, 7.527], [1.711, 1.11, 10.323], [9.952, 9.888, 9.866], [7.254, 5.505, 12.446], [1.659, 8.859, 10.296], [9.245, 4.48, 8.235], [2.243, 1.184, 7.917], [7.773, 6.522, 7.602], [8.325, 6.588, 11.786], [6.749, 9.39, 11.878], [9.147, 3.828, 6.727], [1.614, 5.299, 5.468], [6.12, 4.328, 12.28], [8.038, 7.598, 5.265], [1.598, 0.23, 5.515], [6.657, 4.666, 8.862], [1.607, 3.85, 6.273], [4.051, 5.562, 8.785], [10.165, 6.702, 6.631], [6.602, 9.758, 5.744], [7.764, 1.81, 11.291], [1.216, 6.734, 6.192], [5.295, 4.188, 13.627], [5.569, 9.353, 12.953], [4.779, 9.344, 9.654], [2.69, 1.112, 6.348], [9.547, 2.542, 13.428], [2.444, 7.27, 12.292], [0.909, 0.114, 13.839], [3.975, 8.041, 10.225], [0.867, 10.209, 10.664], [8.066, 5.465, 8.782], [6.777, 2.876, 11.977], [10.303, 10.059, 14.841], [8.619, 6.443, 6.229], [5.19, 9.317, 8.116], [2.451, 5.576, 8.539], [8.099, 9.102, 5.895], [5.577, 3.929, 21.917], [4.107, 7.43, 23.305], [2.812, 2.183, 23.68], [4.828, 7.119, 14.85], [5.254, 9.179, 23.73], [9.78, 7.518, 18.044], [10.314, 5.767, 15.999], [8.107, 3.931, 21.727], [6.914, 2.065, 20.096], [6.694, 5.679, 22.208], [1.443, 2.183, 22.205], [7.101, 9.079, 16.098], [2.091, 0.497, 17.772], [0.135, 2.748, 16.108], [1.444, 9.181, 22.202], [2.767, 3.979, 19.615], [0.005, 2.179, 23.731], [3.529, 7.249, 16.393], [1.963, 7.203, 17.925], [2.812, 9.184, 23.677], [2.811, 5.686, 23.678], [4.107, 0.43, 23.307], [0.212, 5.684, 17.991], [9.747, 0.42, 17.797], [5.762, 1.976, 18.377], [9.592, 9.266, 19.914], [4.22, 9.247, 16.276], [4.2, 5.442, 19.524], [6.083, 9.17, 17.894], [2.857, 7.431, 21.72], [2.139, 9.191, 19.929], [5.252, 5.679, 23.73], [6.975, 9.255, 19.884], [8.062, 5.682, 23.684], [1.683, 2.132, 20.07], [8.268, 3.949, 19.598], [0.327, 3.932, 21.918], [4.899, 1.932, 16.48], [0.328, 7.432, 21.917], [0.006, 9.181, 23.73], [9.358, 7.431, 23.31], [9.429, 2.255, 19.684], [1.532, 4.05, 18.096], [8.462, 7.478, 19.616], [9.31, 4.101, 17.843], [2.992, 0.621, 19.628], [4.106, 3.929, 23.308], [8.107, 0.431, 21.726], [6.932, 5.666, 20.024], [8.063, 2.183, 23.685], [8.109, 7.43, 21.726], [3.401, 0.556, 16.265], [1.679, 5.754, 20.102], [6.694, 2.182, 22.21], [9.479, 5.661, 19.749], [6.639, 3.789, 18.171], [7.176, 0.557, 17.88], [2.857, 0.432, 21.721], [5.579, 0.432, 21.918], [9.36, 0.43, 23.309], [0.328, 0.431, 21.914], [1.442, 5.683, 22.204], [5.908, 5.725, 18.115], [5.254, 2.18, 23.735], [6.695, 9.181, 22.207], [8.488, 0.472, 19.578], [5.581, 7.43, 21.917], [9.357, 3.93, 23.312], [8.063, 9.184, 23.683], [3.086, 7.184, 19.629], [2.854, 3.932, 21.723], [0.004, 5.682, 23.732], [6.968, 5.597, 16.234], [4.672, 0.094, 18.599], [7.092, 7.393, 18.126], [0.636, 1.85, 13.74], [2.433, 10.338, 14.38], [8.558, 0.24, 15.912], [8.718, 4.295, 15.768], [4.158, 3.878, 15.308], [4.097, 2.446, 19.379], [2.613, 2.204, 15.4], [4.611, 7.674, 18.307], [4.219, 5.372, 16.883], [3.711, 8.508, 13.609], [0.553, 9.204, 18.249], [6.694, 7.301, 15.296], [7.547, 0.321, 11.89], [9.712, 6.561, 12.554], [0.77, 6.134, 13.947], [0.213, 2.399, 18.079]]}, "structure_after_r2SCAN": {"cell_angstrom": [10.5, 10.5, 29.0], "elements": "O O O O O O O O O Si O O Si Si O Si Si Si O O O O O O O Si O O O O O Si O O O O O O O O O O Si Si Si O Si O O O Si O O O Si Si O O Si Si Si O Si O Si Si O O Si O Si Si O Hf O O O O O O O Hf Hf O O O Hf Hf O Hf O O O Hf Hf O Hf O O O Hf O O O O O O Hf O O O O Hf O O Hf O Hf Hf O O O O Hf O Hf O O O O O Hf O Hf Hf O Hf Hf O Hf O Hf O O O O O O O Gd Gd Gd O O O O Gd Gd Mg O O Gd Mg", "tags": "1001000100101011101011011101100011011110001100100000001011101111101100002221211212211121211222111111121212112122211111221221121112222212212221221111111111111111111", "positions_angstrom": [[4.043, 2.911, 9.316], [7.977, 2.748, 6.892], [0.426, 9.484, 7.475], [1.924, 6.191, 9.956], [2.584, 2.646, 5.765], [4.185, 0.449, 6.226], [9.515, 9.741, 5.288], [5.172, 4.673, 11.004], [2.039, 4.202, 7.791], [7.746, 1.691, 8.088], [0.729, 10.236, 12.258], [6.371, 1.012, 7.631], [3.043, 1.508, 9.344], [0.568, 9.525, 5.848], [9.377, 2.305, 11.711], [5.035, 4.394, 9.421], [2.488, 7.575, 10.657], [9.56, 9.828, 8.262], [6.223, 9.466, 10.368], [1.297, 8.131, 5.351], [8.454, 6.239, 10.135], [4.033, 0.317, 9.832], [8.597, 4.931, 5.651], [2.2, 7.725, 14.95], [7.598, 2.074, 9.655], [1.313, 3.109, 14.858], [0.085, 3.268, 6.263], [8.559, 2.188, 14.329], [7.723, 8.146, 11.983], [8.351, 9.051, 7.507], [9.152, 0.88, 8.092], [5.559, 10.349, 6.884], [2.075, 4.463, 14.373], [10.033, 4.196, 13.613], [2.138, 6.81, 7.527], [1.711, 1.16, 10.31], [9.959, 9.892, 9.864], [7.333, 5.567, 12.38], [1.698, 8.916, 10.229], [9.245, 4.48, 8.235], [2.243, 1.184, 7.917], [7.773, 6.522, 7.602], [8.372, 6.669, 11.718], [6.838, 9.497, 11.855], [9.147, 3.828, 6.727], [1.614, 5.299, 5.468], [6.212, 4.381, 12.231], [8.038, 7.598, 5.265], [1.598, 0.23, 5.515], [6.657, 4.666, 8.862], [1.607, 3.85, 6.273], [4.051, 5.562, 8.785], [10.165, 6.702, 6.631], [6.602, 9.758, 5.744], [7.861, 1.876, 11.24], [1.216, 6.734, 6.192], [5.456, 4.246, 13.607], [5.734, 9.509, 13.004], [4.802, 9.397, 9.656], [2.69, 1.112, 6.348], [9.665, 2.687, 13.254], [2.437, 7.327, 12.241], [1.019, 0.254, 13.766], [4.02, 8.095, 10.27], [0.881, 10.246, 10.63], [8.066, 5.465, 8.782], [6.885, 2.942, 11.927], [10.473, 10.206, 14.836], [8.619, 6.443, 6.229], [5.19, 9.317, 8.116], [2.451, 5.576, 8.539], [8.099, 9.102, 5.895], [5.716, 4.125, 21.704], [4.246, 7.625, 23.092], [2.95, 2.378, 23.467], [4.84, 7.22, 14.673], [5.393, 9.375, 23.517], [9.864, 7.672, 17.837], [10.395, 5.919, 15.835], [8.245, 4.126, 21.514], [7.023, 2.273, 19.894], [6.832, 5.875, 21.995], [1.582, 2.378, 21.992], [7.153, 9.25, 15.958], [2.228, 0.671, 17.58], [0.167, 2.909, 15.937], [1.583, 9.377, 21.989], [2.881, 4.175, 19.411], [0.144, 2.375, 23.518], [3.609, 7.453, 16.253], [2.057, 7.348, 17.749], [2.951, 9.38, 23.464], [2.949, 5.881, 23.466], [4.246, 0.625, 23.094], [0.307, 5.856, 17.814], [9.836, 0.656, 17.639], [5.876, 2.171, 18.195], [9.692, 9.448, 19.682], [4.309, 9.404, 16.076], [4.301, 5.647, 19.356], [6.182, 9.357, 17.749], [2.996, 7.627, 21.507], [2.241, 9.384, 19.728], [5.391, 5.874, 23.517], [7.083, 9.475, 19.719], [8.2, 5.878, 23.471], [1.813, 2.333, 19.874], [8.368, 4.137, 19.405], [0.466, 4.128, 21.705], [5.036, 2.108, 16.298], [0.467, 7.627, 21.704], [0.144, 9.377, 23.517], [9.497, 7.626, 23.097], [9.529, 2.458, 19.515], [1.641, 4.235, 17.892], [8.591, 7.66, 19.422], [9.4, 4.291, 17.665], [3.096, 0.817, 19.419], [4.245, 4.124, 23.095], [8.246, 0.627, 21.512], [7.048, 5.831, 19.838], [8.202, 2.379, 23.472], [8.247, 7.626, 21.513], [3.556, 0.731, 16.104], [1.792, 5.933, 19.91], [6.833, 2.377, 21.997], [9.588, 5.844, 19.562], [6.736, 3.984, 17.961], [7.274, 0.743, 17.716], [2.996, 0.627, 21.508], [5.718, 0.627, 21.705], [9.498, 0.625, 23.096], [0.467, 0.627, 21.701], [1.581, 5.878, 21.991], [6.007, 5.925, 17.951], [5.392, 2.376, 23.522], [6.834, 9.376, 21.994], [8.604, 0.667, 19.39], [5.72, 7.626, 21.704], [9.496, 4.126, 23.098], [8.202, 9.379, 23.47], [3.179, 7.368, 19.441], [2.993, 4.127, 21.51], [0.143, 5.877, 23.519], [7.021, 5.86, 16.074], [4.772, 0.302, 18.393], [7.169, 7.596, 18.01], [0.738, 1.976, 13.604], [2.57, 10.546, 14.228], [8.617, 0.435, 15.749], [8.747, 4.486, 15.584], [4.208, 4.061, 15.237], [4.192, 2.647, 19.134], [2.659, 2.351, 15.35], [4.692, 7.893, 18.139], [4.301, 5.589, 16.784], [3.766, 8.668, 13.452], [0.657, 9.396, 17.979], [6.705, 7.524, 15.065], [7.702, 0.385, 11.842], [9.773, 6.72, 12.44], [0.873, 6.291, 13.802], [0.29, 2.598, 17.902]]}, "run_times": ["melt and quench of 2 cells with the learned potential PET-MAD, 64 runs (163 atoms): 2,871 to 4,697 s each on 4 vCPUs (AMD EPYC).", "r²SCAN relaxation in VASP, 126 runs (163 atoms): 988 to 4,144 s each on 16 vCPUs (AMD EPYC, Intel Xeon).", "HSE06 single point in VASP, 4 runs (163 atoms): 1,244 to 1,640 s each on 16 vCPUs (AMD EPYC, Intel Xeon)."]}